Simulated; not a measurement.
{"formula": "C13H7ClF3NO2S", "space_group": "P-1", "property": "relaxed structure and formation energy", "method": {"name": "r²SCAN+rVV10", "program": "dft", "known_error": "On molecular and organic crystals with hydrogen in our tests, none with a Hubbard U, it put 14 formation energies 0.1 eV per atom below their measured enthalpies, and made volumes 5% too small, on average. Its competing phases and elements may have used any of our builds. Put on one zero, their energies agreed within 0.13 meV per atom in nine of ten, but about one magnetic run in fifty ended in another state."}, "notes": ["The hull is built from a list of measured and predicted phases of these elements, in the same method. Most of those were relaxed by a learned potential and then loosely by DFT, which in a few left the potential's cell as it was.", "The formation energy leaves out zero-point energy, which matters with so much hydrogen.", "The cohesive energy is relative to free atoms, and not to free molecules.", "An organic compound can lie far above the hull and still keep, since its bonds change only over high barriers.", "The groups are judged by their atoms' distances, and leave out bonds to metals.", "A label such as C1 counts that element's sites, in the structure's order.", "Our list of phases has no other structure of this formula, so none was compared.", "In a crystal of molecules, the gap in r²SCAN+rVV10 was typically 35 to 45% narrower than by G₀W₀ in our tests."], "structure": {"cell": {"a": 6.836, "b": 8.288, "c": 11.647, "alpha": 82.27, "beta": 85.32, "gamma": 71.15}, "sites": [["C", "2i", 0.0157, 0.1195, 0.3483], ["C", "2i", 0.0094, 0.2862, 0.504], ["C", "2i", 0.094, 0.7776, 0.5675], ["C", "2i", 0.159, 0.6789, 0.8693], ["C", "2i", 0.1725, 0.8459, 0.8582], ["C", "2i", 0.2042, 0.5706, 0.9712], ["C", "2i", 0.2299, 0.081, 0.3353], ["C", "2i", 0.2232, 0.2453, 0.4904], ["C", "2i", 0.2385, 0.8953, 0.9556], ["C", "2i", 0.26, 0.6269, 0.0679], ["C", "2i", 0.2794, 0.7884, 0.0596], ["C", "2i", 0.289, 0.5151, 0.1812], ["C", "2i", 0.3344, 0.144, 0.4064], ["H", "2i", 0.0743, 0.6349, 0.4299], ["H", "2i", 0.1141, 0.6336, 0.7959], ["H", "2i", 0.1989, 0.4404, 0.9756], ["H", "2i", 0.2605, 0.7475, 0.5565], ["H", "2i", 0.3165, 0.002, 0.2698], ["H", "2i", 0.3286, 0.8335, 0.1315], ["H", "2i", 0.5008, 0.1136, 0.3961], ["O", "2i", 0.2923, 0.1098, 0.0434], ["O", "2i", 0.265, 0.1469, 0.8569], ["N", "2i", 0.2671, 0.061, 0.9521], ["S", "2i", 0.1105, 0.9856, 0.73], ["Cl", "2i", 0.3547, 0.3203, 0.5812], ["F", "2i", 0.1054, 0.5295, 0.2399], ["F", "2i", 0.3754, 0.3487, 0.167], ["F", "2i", 0.4074, 0.5556, 0.2524]], "relaxed_in": "r²SCAN+rVV10", "before_relaxation": {"source": "a measured one from the Crystallography Open Database", "space_group": "P-1", "cell": {"a": 7.195, "b": 8.476, "c": 11.811, "alpha": 84.35, "beta": 88.05, "gamma": 70.06}, "sites": [["C", "2i", 0.0167, 0.1264, 0.3549], ["C", "2i", 0.0369, 0.2844, 0.5078], ["C", "2i", 0.0719, 0.777, 0.5584], ["C", "2i", 0.1574, 0.6808, 0.8618], ["C", "2i", 0.1761, 0.8402, 0.8492], ["C", "2i", 0.1965, 0.5824, 0.9633], ["C", "2i", 0.2161, 0.0906, 0.3345], ["C", "2i", 0.2344, 0.2476, 0.4863], ["C", "2i", 0.239, 0.8915, 0.9451], ["C", "2i", 0.2517, 0.6398, 0.0581], ["C", "2i", 0.2751, 0.7952, 0.0482], ["C", "2i", 0.2794, 0.5381, 0.1695], ["C", "2i", 0.3266, 0.152, 0.4001], ["H", "2i", 0.0244, 0.6486, 0.4324], ["H", "2i", 0.1167, 0.6396, 0.7985], ["H", "2i", 0.1854, 0.4734, 0.9687], ["H", "2i", 0.2091, 0.7525, 0.544], ["H", "2i", 0.2778, 0.0233, 0.2749], ["H", "2i", 0.3157, 0.8355, 0.1119], ["H", "2i", 0.4637, 0.1285, 0.3859], ["O", "2i", 0.2784, 0.113, 0.0284], ["O", "2i", 0.2988, 0.1188, 0.8469], ["N", "2i", 0.2727, 0.0537, 0.94], ["S", "2i", 0.1198, 0.9701, 0.7201], ["Cl", "2i", 0.3736, 0.322, 0.5709], ["F", "2i", 0.106, 0.5509, 0.2204], ["F", "2i", 0.3657, 0.3737, 0.1601], ["F", "2i", 0.3844, 0.5801, 0.2423]]}}, "values": {"formation_energy_eV_per_atom": -0.276, "energy_above_hull_meV_per_atom": 383, "cohesive_energy_eV_per_atom": 5.07, "band_gap_eV": 2.21, "gap_is_direct": false, "least_direct_gap_eV": 2.27, "density_g_per_cm3": 1.79, "volume_Å3_per_atom": 11.04, "magnetic_order": "none", "covalent_groups_of_non_metals_per_formula_unit": {"C13H7ClF3NO2S": 1}, "dimensions_of_bonding": 0, "is_polar": false, "nearest_neighbours_Å": {"C–H": 1.08, "O–N": 1.23, "C–F": 1.34, "C–C": 1.38, "C–Cl": 1.73, "C–S": 1.75}, "neighbours": {"C1 and C5": "2 C at 1.39 to 1.41 Å (117 to 120° apart) and 1 S at 1.75 to 1.78 Å", "C2, C3, C4, C6, C7, C11 and C13": "1 H at 1.08 to 1.09 Å and 2 C at 1.38 to 1.40 Å (C–C–C 119 to 122°)", "C8": "2 C at 1.39 Å (121° apart) and 1 Cl at 1.73 Å", "C9": "2 C at 1.39 and 1.41 Å and 1 N at 1.44 Å", "C10": "3 C (1 at 1.38, 1 at 1.40 and 1 at 1.50 Å)", "C12": "3 F (1 at 1.34, 1 at 1.35 and 1 at 1.36 Å) and 1 C at 1.50 Å", "H1, H2, H3, H4, H5, H6 and H7": "1 C at 1.08 to 1.09 Å", "O1 and O2": "1 N at 1.23 Å", "N": "2 O at 1.23 Å (123° apart) and 1 C at 1.44 Å", "S": "2 C at 1.75 and 1.78 Å (103° apart)", "Cl": "1 C at 1.73 Å", "F1, F2 and F3": "1 C at 1.34 to 1.36 Å"}, "lowest_mixture_of_other_formulas": [{"formula": "C", "share_of_atoms": 0.429}, {"formula": "NH4(HF)3F", "space_group": "R3c", "share_of_atoms": 0.321, "formation_energy_eV_per_atom": -1.365, "structure_is_from": "the Materials Project"}, {"formula": "CO2", "space_group": "Pa-3", "share_of_atoms": 0.107, "formation_energy_eV_per_atom": -1.384, "structure_is_from": "the Materials Project"}, {"formula": "NH4(HCl)3Cl", "space_group": "R3c", "share_of_atoms": 0.107, "formation_energy_eV_per_atom": -0.674, "structure_is_by_analogy": true}, {"formula": "S", "share_of_atoms": 0.036}], "energy_above_that_mixture_meV_per_atom": 383}, "measured": ["Measured at 150 K: a = 7.195 Å, b = 8.476 Å, c = 11.811 Å, α = 84.35°, β = 88.05° and γ = 70.06° (Acta Crystallographica C, 2003; COD 2013625). The relaxed volume is 8.2% smaller. In the measured cell, the relaxed fractional coordinates put the farthest atom 0.39 Å from its measured place."], "notes_on_the_results": {"notes": ["DFT reaches this structure both by itself and after a learned potential has taken the relaxation's first steps. No distortion of lower symmetry was looked for, except any that an order of spins or orbitals brings, so the crystal may be unstable against one.", "Its volume ends 8% smaller than in the measured structure from which it began. The calculation leaves out thermal and zero-point expansion.", "The strongest bonds, judged by their lengths, form separate C₁₃H₇O₂NSClF₃ groups, and the shortest contact between those is H–H at 2.25 Å. Between atoms other than H it is O–F at 2.82 Å.", "The formation energy is relative to graphite, H₂ molecules, O₂ molecules, N₂ molecules, orthorhombic S₈, Cl₂ molecules and F₂ molecules.", "No moments survive from a start with parallel spins.", "The band gap is indirect, from the zone-boundary point k = (0.5, 0.5, 0) to the zone-boundary point k = (0.5, 0, 0.5). The least direct gap lies at a point near k = (0.33, 0.26, −0.01). Here k is in the reciprocal axes of the conventional cell."]}, "run_times": {"relaxation_and_ground_state": ["The learned potential PET-MAD, first guess at the structure, which DFT may not use (56 atoms): 23 s on 4 vCPUs (Intel Xeon).", "r²SCAN+rVV10 single point, 2 runs (56 atoms, 18 k-points, spin-polarised): 22 to 28 s each on 16 vCPUs (Intel Xeon).", "r²SCAN+rVV10 relaxation, 5 runs (56 atoms): from 11 s (12 k-points, 2 steps) to 1.8 min (18 k-points, 16 steps) on 16 vCPUs (Intel Xeon), summing to 3.6 min.", "r²SCAN+rVV10 single point with band energies, 3 runs (56 atoms, 18 k-points): from 18 s (bands at 30 k-points) to 70 s (bands at 78 k-points) on 16 vCPUs (Intel Xeon), summing to 2.1 min.", "Together these used 1.8 vCPU-hours."]}}